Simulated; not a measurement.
{"step": "a step that breaks As97–As102 and As100–H243 and forms As97–As100 and As97–H243, which the search gave in place of As–H–As → As–As + H on a nearby anion, in a cell of charge +1", "site": "one of the stack's own As–As bonds", "place": "1.0 Å into the GaAs from interface 1, the upper As-terminated (001) face of GaAs under Al₂O₃", "stack": "Al₂O₃ on As-terminated GaAs(001)", "model": "The clean cell has 242 atoms and is 11.3 × 11.3 Å in the plane. It repeats 19 Å of GaAs and 12 Å of amorphous Al₂O₃, with no vacuum. The cell is a periodic stack of 19 Å of GaAs(001), at its own r²SCAN lattice in the plane, and 12 Å of amorphous Al₂O₃, of about 3.1 g/cm³. The channel's two faces have 12 As–Al and 4 As–H bonds, and 4 As–As between their own atoms. The film has just enough oxygen to close every shell. The learned potentials NEP89 and PET-MAD melted the film and cooled it over about 110 ps, with restraints that kept the faces' chosen bonds, the layers and a small dipole, and kept it from crystallising. It was chosen from several such quenches for a clean gap and a weak field in the channel, in r²SCAN. r²SCAN made and undid 24 defects in it, to let it settle, and relaxed its atoms and its period. A real interface has many local structures, and this is only one model. Its faces' As was allowed to bond to the film's metal but not to O, which sets a large dipole. Eight As atoms there are threefold. In HSE06 the film's bands, and probably its defects' levels with them, lie 1.0 eV lower against the channel than on a cation-terminated (001) face, and the barrier for electrons is 0.4 eV in place of 1.4. Measured barriers are nearer the latter.", "method": "Plane-wave PAW DFT in our DFT code, with waves that fade out about a cutoff of 510 eV and end at 561, the one k-point (¼, ¼, ¼) and 0.01 eV of Gaussian smearing. A model of springs sketched routes for this step, with its possible partners and the sides from which they meet. PET-MAD and another learned potential followed those, and proposed 2 routes. The meta-GGA r²SCAN took a single point at each one's top, and relaxed the ends of each, with all atoms free in a fixed lattice. It ran a climbing-image nudged elastic band of five inner images on 2 of them, and the one with about the lowest top is given, with a preference for the named bonds and for low ends. The screened hybrid HSE06 then relaxed that route's ends and band again. The values in the double range-separated hybrid HISS are single points on HSE06's structures. A charge's periodic images are removed by this study's own solution of Komsa and Pasquarello's model for layered dielectrics. A band edge is the bulk's in the same functional, lined up by the potential in its layer. Every functional's start, top and end were solved with a search for lower electronic states. This is one step at one site of one model, and another mechanism can be lower. The energies have no vibrations, tunnelling or temperature.", "known_errors": "Against 10 measured activation energies of H₂'s reaction with dangling bonds and of the H's loss, with zero-point terms, HSE06 was 0.35 eV off on average (16% of their size). That missed our marks, but beat predicting no change between like cases. The others' mean misses were: HISS 0.36 eV (17%), r²SCAN 0.39 eV (18%). At the Si and Ge of a channel, its barriers counted from H₂ in the gas were on average 0.33 eV too low (21%), and its energies to free an H atom 0.48 eV too high (18%). Some of the measured barriers count from H₂ dissolved in the oxide, which could move that first error by 0.1 eV (6%) either way. Those are all in Si, SiGe, SiC or SiO₂, and no other material's, passivant's or step's energy was checked. In 162 cases drawn at random, a wider search from another seed found a top over 0.1 eV lower in r²SCAN for 11, by up to 1.05 eV (65% of its barrier). In 124 cases, VASP's r²SCAN barrier on the same structures differed by 0.01 eV on average (0.9%).", "notes": ["The path was begun for the named step, so a more direct one between these ends can be much lower.", "In HSE06 and r²SCAN the step between the relaxed ends differs from its name, as As97–As102 also breaks, As97–H243 is bonded only at the end and H243 ends bonded to As97.", "In HSE06 and r²SCAN H243 starts on As100 alone, and not midway in a bond.", "In HISS the top is lower with more unpaired spins than the path had, and has that state's energy, without a relaxation of its own."], "conventions": "The reaction energy is the end's less the start's. Each is this route's own local minimum, with the reactants or the products side by side, and their lowest form can lie well under it. Atoms keep their numbers in the clean stack, but for added ones and the site's own H, which follow those, and z runs across the layers. Each near atom is given in one periodic image, so a bond may cross the cell's edge. An IAO charge is an atom's charge in our DFT code's intrinsic atomic orbitals. This thin cell's gap is wider than the bulk's, so it can hold a carrier on atoms that it would leave in a thick layer.", "bonds_in_HSE06": {"broken": ["As97–As102", "As100–H243"], "formed": ["As97–As100", "As97–H243"]}, "barrier_eV": {"HSE06": 0.95, "HISS": 1.12, "r²SCAN": 0.66}, "reverse_barrier_eV": {"HSE06": 1.26, "HISS": 1.42, "r²SCAN": 0.94}, "reaction_energy_eV": {"HSE06": -0.31, "HISS": -0.3, "r²SCAN": -0.28}, "agreement_of_the_functionals": {"spread_of_the_barrier": "0.46 eV, or 48% of HSE06's barrier", "all_give_the_reaction_energy_one_sign": true}, "paths": {"HSE06": {"distance_along_it_angstrom": [0.0, 0.64, 1.15, 1.82, 2.42, 3.31, 4.08], "uncorrected_energy_eV": [0.0, 0.02, 0.21, 0.68, 0.96, 0.05, -0.31], "lengths_angstrom": {"As97–As100": [4.51, 4.41, 4.02, 3.49, 3.34, 2.6, 2.5], "As97–As102": [2.61, 2.64, 2.92, 3.43, 3.6, 4.21, 4.41], "As97–H243": [3.0, 2.9, 2.48, 1.83, 1.57, 1.5, 1.52], "As100–H243": [1.52, 1.52, 1.54, 1.73, 2.21, 2.63, 3.17], "O155–H243": [3.1, 3.08, 2.96, 2.7, 2.46, 2.34, 2.71]}}, "r²SCAN": {"distance_along_it_angstrom": [0.0, 0.82, 1.62, 2.58, 3.3, 4.0, 4.65], "uncorrected_energy_eV": [0.0, 0.11, 0.46, 0.7, 0.59, -0.15, -0.28], "lengths_angstrom": {"As97–As100": [4.5, 4.14, 3.68, 3.87, 3.42, 2.62, 2.52], "As97–As102": [2.65, 2.96, 3.59, 3.36, 3.49, 4.13, 4.4], "As97–H243": [2.99, 2.61, 1.67, 1.54, 1.51, 1.52, 1.52], "As100–H243": [1.52, 1.54, 2.02, 2.76, 3.08, 3.12, 3.2], "O155–H243": [3.08, 3.03, 2.83, 2.57, 2.63, 2.71, 2.71]}}}, "hydrogen's_vibrations_in_r²SCAN": {"moving_atoms_with_all_others_held": ["H243"], "harmonic_modes_per_cm": {"start": [596, 636, 2100], "top": [171, 539, 1991], "end": [468, 587, 2101]}, "note": "The top's unstable mode needs atoms that are held here, so it isn't among these, and the top's zero-point term keeps a mode too many.", "zero_point_energy_to_add_eV": {"barrier": {"H": -0.039, "D": -0.028}, "reverse_barrier": {"H": -0.028, "D": -0.02}, "reaction_energy": {"H": -0.011, "D": -0.008}}}, "rates": {"about": "Estimates as (kT/h) exp(−barrier/kT), with any zero-point term above, and with no entropy or tunnelling. They are for atoms that already lie as at that end, so the supply of a reactant isn't in them. A barrier under 0.15 eV has none, nor has a path with no top between its ends, or an end that is held or that lies over a dip. The isotope ratio is from the harmonic partition functions of the modes above. An error of 0.1 eV is a factor of 18 at 125 °C, and of 6 at 400 °C.", "forward at 125 °C": {"log10_per_second": {"HSE06": 1.4, "HISS": -0.8, "r²SCAN": 5.1}, "spread_in_decades": 5.9, "rate_over_that_with_D_for_every_moving_H": 1.2}, "forward at 400 °C": {"log10_per_second": {"HSE06": 6.3, "HISS": 5.1, "r²SCAN": 8.5}, "spread_in_decades": 3.4, "rate_over_that_with_D_for_every_moving_H": 1.1}, "reverse at 125 °C": {"log10_per_second": {"HSE06": -2.7, "HISS": -4.7, "r²SCAN": 1.4}, "spread_in_decades": 6.1, "rate_over_that_with_D_for_every_moving_H": 1.1}, "reverse at 400 °C": {"log10_per_second": {"HSE06": 3.9, "HISS": 2.7, "r²SCAN": 6.3}, "spread_in_decades": 3.6, "rate_over_that_with_D_for_every_moving_H": 1.1}}, "electrons_in_HSE06": {"gap of GaAs, eV": 1.25, "start": {"iao_charges": {"H243": 0.01, "As97": -0.11, "As100": -0.1, "O155": -0.88}, "localised orbitals over the valence edge of GaAs": [{"eV": 1.18, "spin": "both", "filling": 0.0, "largest_shares": {"As97": 0.23, "As102": 0.17, "Al213": 0.11, "H243": 0.05}}]}, "top": {"iao_charges": {"H243": 0.01, "As97": 0.04, "As100": -0.13, "O155": -0.88}, "localised orbitals over the valence edge of GaAs": [{"eV": 0.12, "spin": "both", "filling": 0.0, "largest_shares": {"As100": 0.25, "As97": 0.25, "As102": 0.07, "H243": 0.06}}]}, "end": {"iao_charges": {"H243": -0.04, "As97": 0.17, "As100": -0.11, "O155": -0.89}, "localised orbitals over the valence edge of GaAs": [{"eV": 1.58, "spin": "both", "filling": 0.0, "largest_shares": {"As100": 0.12, "As97": 0.09, "Ga92": 0.07, "Ga90": 0.04}}]}}, "ends_in_HSE06": {"start": [{"atom": "H243", "bonds_angstrom": {"As100": 1.519}}, {"atom": "As97", "bonds_angstrom": {"Ga89": 2.508, "Ga90": 2.529, "As102": 2.611}, "bond_angles_degrees": [99.9, 99.9, 100.6]}, {"atom": "As100", "bonds_angstrom": {"H243": 1.519, "Al242": 2.416, "Ga93": 2.483, "Ga92": 2.496}, "bond_angles_degrees": [93.8, 96.0, 97.7, 113.4, 114.3, 129.4]}, {"atom": "O155", "bonds_angstrom": {"Al242": 1.814, "Al206": 1.89, "Al127": 1.945}, "bond_angles_degrees": [95.9, 130.1, 134.0]}], "end": [{"atom": "H243", "bonds_angstrom": {"As97": 1.518}}, {"atom": "As97", "bonds_angstrom": {"H243": 1.518, "As100": 2.497, "Ga89": 2.517, "Ga90": 2.556}, "bond_angles_degrees": [101.4, 106.7, 108.0, 109.5, 113.3, 116.7]}, {"atom": "As100", "bonds_angstrom": {"Al242": 2.443, "As97": 2.497, "Ga93": 2.524, "Ga92": 2.549}, "bond_angles_degrees": [100.7, 103.9, 104.8, 108.9, 110.3, 125.6]}, {"atom": "O155", "bonds_angstrom": {"Al242": 1.803, "Al206": 1.888, "Al127": 1.932}, "bond_angles_degrees": [96.0, 128.7, 135.0]}]}, "near_atoms_in_HSE06_angstrom": {"start": {"H243": [0.56, -0.47, -0.9], "As97": [-1.58, 1.61, -0.56], "As100": [1.67, -1.51, -0.83], "O155": [0.21, -1.21, 2.1], "Al127": [-0.86, 0.35, 2.57], "Al242": [1.94, -1.31, 1.56], "O183": [0.4, 1.72, 2.29], "Ga89": [-2.45, -0.19, -2.08], "Ga90": [0.22, 2.59, -2.04], "O193": [-2.27, -0.89, 2.46], "Al206": [-1.15, -2.48, 2.4], "O188": [3.02, 0.06, 2.14], "Al134": [2.13, 1.56, 2.61], "O176": [-2.06, 1.74, 2.75], "Ga92": [0.47, -3.26, -2.15], "Ga93": [3.37, -0.25, -2.13], "As82": [1.77, 1.13, -3.39], "As83": [-1.02, -1.76, -3.41], "O189": [2.75, -2.85, 2.06], "O136": [-0.51, 0.38, 4.37], "O238": [-0.09, -4.08, 2.26], "As102": [-3.44, 3.41, -0.85], "O161": [-1.25, -2.51, 4.17], "Al119": [1.63, -4.03, 2.74], "Al114": [1.14, 0.18, 5.1], "O228": [1.85, -1.3, 4.89]}, "top, those over 0.1 Å from the start": {"H243": [0.0, 0.0, 0.0], "As97": [-0.91, 0.94, -0.86], "As100": [1.5, -1.38, -0.86], "Ga89": [-2.38, -0.52, -2.18], "Ga90": [0.51, 2.54, -2.14], "As82": [1.92, 1.06, -3.52], "As83": [-0.96, -1.95, -3.53], "As102": [-3.5, 3.43, -0.59]}, "end, those over 0.1 Å from the start": {"H243": [-0.75, 0.63, 0.36], "As97": [-0.36, 0.42, -1.09], "As100": [1.42, -1.32, -0.88], "Al242": [1.87, -1.22, 1.52], "Ga89": [-2.35, -0.63, -2.22], "Ga90": [0.62, 2.51, -2.19], "O188": [2.95, 0.12, 2.11], "As82": [1.98, 1.03, -3.58], "As83": [-0.94, -2.03, -3.6], "O189": [2.67, -2.78, 1.99], "As102": [-3.52, 3.43, -0.5]}}, "other_routes_in_r²SCAN": ["Its top lies 0.45 eV over the given one's, and in it As97–As102 also breaks and As97–H243 doesn't change as named."], "run_times": ["r²SCAN relaxation in our DFT code (242 atoms): 146 s on 16 vCPUs (AMD EPYC).", "r²SCAN single point with a search for lower states in our DFT code, 4 runs (242 to 243 atoms): 100 to 760 s each on 32 vCPUs (AMD EPYC, Intel Xeon).", "sketches of the reaction's routes from a model of springs: 3 s on 2 vCPUs (AMD EPYC).", "searches for saddles and their ends with a learned potential, and not DFT (243 atoms): 20 s on one shared H100.", "r²SCAN single point in our DFT code, 2 runs (243 atoms): 64 to 259 s each on 16 vCPUs (AMD EPYC 9R45, Intel Xeon).", "r²SCAN relaxation of a reaction's end in our DFT code, 4 runs (243 atoms): 167 to 470 s each on 16 vCPUs (AMD EPYC, Intel Xeon).", "search of the reaction's routes with the learned potential PET-MAD (243 atoms): 439 s on 16 vCPUs (AMD EPYC).", "r²SCAN elastic band in our DFT code, 2 runs (243 atoms): 974 to 1,522 s each on 32 vCPUs (AMD EPYC 9755, Intel Xeon).", "HSE06 relaxation in our DFT code (242 atoms): 32 s on one H200.", "HSE06 single point with a search for lower states in our DFT code (242 atoms): 48 s on one H200.", "HSE06 relaxation of a reaction's end in our DFT code (243 atoms): 19 s on one H100.", "HSE06 relaxation of a reaction's end in our DFT code (243 atoms): 337 s on 32 vCPUs (AMD EPYC).", "HSE06 elastic band in our DFT code (243 atoms): 119 s on one H100.", "HSE06 single point with a search for lower states in our DFT code, 3 runs (243 atoms): 47 to 55 s each on one H100.", "HISS single point with a search for lower states in our DFT code, 3 runs (243 atoms): 62 to 246 s each on one H100.", "HISS single point with a search for lower states in our DFT code (242 atoms): 74 s on one H200.", "r²SCAN displacements of hydrogen in our DFT code, 3 runs (243 atoms): 312 to 429 s each on 16 vCPUs (AMD EPYC, Intel Xeon 6975P-C)."]}